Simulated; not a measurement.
{"formula": "CsCl", "space_group": "Pm-3m", "property": "the optical frequencies, with the atoms that move in each", "method": {"name": "lattice dynamics at Γ, starting from the crystal as relaxed in revPBE+D3", "program": "our DFT code", "run_in": "revPBE+D3", "as_run": ["Our DFT code calculated the vibrations at Γ by perturbation theory in revPBE+D3, for the relaxed crystal."], "in_general": "The harmonic frequencies at the zone centre of the primitive cell are calculated in the ground state's own method and magnetic order, for a metal or an insulator. They leave out the longitudinal shift, anharmonicity and the rest of the zone, so they can't show that a crystal is stable. Against 15 or more crystals' measurements, r²SCAN's and HSE06's highest frequency was typically 2 or 3% off, more if soft. Our DFT code gives the force constants, or VASP the forces on displaced atoms, from which our own scripts take them. The scripts impose the crystal's symmetry and the acoustic sum rule, and find the modes."}, "notes": ["Our DFT code calculated the vibrations at Γ by perturbation theory in revPBE+D3, for the relaxed crystal."], "values": {"lowest_optical_vibration_at_Γ_in_cm⁻¹": 81, "highest_vibration_at_Γ_without_the_longitudinal_shift_in_cm⁻¹": 81}, "structure": {"cell": {"a": 4.197}, "sites": [["Cs", "1a", 0, 0, 0], ["Cl", "1b", 0.5, 0.5, 0.5]], "relaxed_in": "revPBE+D3", "starting_structure": "a measured one from the Crystallography Open Database"}, "notes_on_the_results": {"notes": ["Optical vibrations at Γ in cm⁻¹: 81 (×3). Its kinetic energy is 79% Cl and 21% Cs. In a polar crystal these are the transverse frequencies.", "Each element's frequency in cm⁻¹, if one of its atoms moved in every primitive cell, all in step, with the other atoms held, as a root mean square over sites and directions: Cs 37 and Cl 72. The root mean square of all the frequencies at Γ, with the three acoustic ones as zero, is 57 cm⁻¹."]}, "run_times": {"this_calculation": ["Our DFT code, revPBE+D3 DFPT Γ-point phonons with their ground state (2 atoms, 128 k-points): 2 s on 4 vCPUs (Intel Xeon)."]}}